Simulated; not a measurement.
{"formula": "BaRh2Ge2", "space_group": "Fddd", "property": "plasma frequency and Fermi velocity", "method": {"name": "r²SCAN", "program": "The DFT code and BoltzTraP2 26.3.1", "known_error": "In our tests on 28 metals, its plasma frequencies missed the measured ones by 13% in the median and were mostly too high, most of all in the magnets Fe and FeSn, at 1.7 and 2.6 times the measured."}, "notes": ["BoltzTraP2 interpolated the bands from 1161 irreducible k-points. The sums over the Fermi surface are at 300 K, without spin–orbit coupling. The plasma frequency is Drude's, unscreened. All electrons are taken to have one mean free path λ, which isn't calculated. Correlations that make electrons heavier are left out."], "caution": "The crystal's structure or ground state is in some doubt; see the notes after the results.", "values": {"plasma_frequency_eV": 3.13, "rms_fermi_velocity_1e5_m_per_s": 3.94, "resistivity_times_mean_free_path_1e-16_ohm_m2": 21.2, "lowest_plasma_frequency_eV": 2.52, "highest_plasma_frequency_eV": 3.49, "resistivity_times_mean_free_path_along_best_axis_1e-16_ohm_m2": 17.8, "resistivity_times_mean_free_path_along_worst_axis_1e-16_ohm_m2": 34.0}, "structure": {"origin_choice": 2, "cell": {"a": 6.578, "b": 10.754, "c": 12.347}, "sites": [["Ba", "8a", 0.125, 0.125, 0.125], ["Rh", "16g", 0.125, 0.125, 0.5043], ["Ge", "16f", 0.125, 0.4459, 0.125]], "relaxed_in": "r²SCAN", "starting_structure": "a calculated one from the Alexandria database"}, "ground_state": {"method": "r²SCAN", "program": "dft", "energy_above_hull_meV_per_atom": 51, "magnetic_order": "none"}, "notes_on_the_results": {"notes": ["The plasma frequency is 3.49 eV along a, 3.28 along b and 2.52 along c, with a root mean square of 3.13. On their own k-mesh, these sums have 0.53 states per eV and atom at the Fermi level.", "The resistivity times λ is 17.8 × 10⁻¹⁶ Ω m² along a, 17.9 along b and 34.0 along c, with a harmonic mean of 21.2.", "The remaining notes are on the crystal's structure and ground state.", "The crystal lies 51 meV per atom above another structure of this formula, one from the Materials Project in space group I4/mmm."]}, "run_times": {"this_property": ["r²SCAN single point with band energies, 7 runs (10 atoms, 192 k-points): from 11 s (bands at 71 k-points) to 40 s (bands at 1,161 k-points) on 16 vCPUs (Intel Xeon), summing to 3.1 min.", "BoltzTraP2, band interpolation and Boltzmann transport, 4 runs (10 atoms, 6 bands): from 4 s (71 irreducible k-points) to 10 s (1,161 irreducible k-points) on 4 vCPUs (AMD EPYC), summing to 24 s.", "Together these used 51 vCPU-minutes."]}}